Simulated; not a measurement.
{"formula": "CoPdSe4", "space_group": "P2/m", "property": "orbital make-up of the electronic states", "method": {"name": "r²SCAN+rVV10, with Löwdin's projections of the states", "program": "our DFT code", "known_error": "In our tests on 61 crystals, our DFT code and VASP agreed within 0.05 eV on a centre and 1 point on a share nine times in ten, but another choice of orbitals often changes a share by 10 to 60% of itself, and typically moves a centre by 0.1 eV, or by 0.3 for an early metal's d and 0.7 for a metal's p."}, "notes": ["Our DFT code projects the states on free atoms' orbitals, made orthogonal by Löwdin's method, and our own script averages over energy, so counts and shares are approximate.", "A shell's centre is the mean energy of the middle 80% of its filled states, over all its element's atoms, and its marks are the means around their 10% and 90% points. Its count includes its share of the bonds, so a formally empty shell has one too.", "Energies are from the Fermi level, and states are counted down to −12 eV, or −17 for Se 4p. A shell may have gaps between its marks, so its centre is a mean and needn't be a level. Weight in a distant band can pull a mark far out, and the centre too.", "Densities of states are of both spins, and are converged to about 5%, except beside narrow peaks and in dips. Those at the Fermi level are averaged over about 0.1 eV, so beside a steep edge they take in its tail.", "The rest of the states lies in shells that aren't named, such as most elements' outer s, or in no orbital, as between the atoms. Most metals' empty p shells aren't projected on, so their neighbours' counts and shares take in part of that weight.", "These states are calculated without spin–orbit coupling, which would split Se 4p."], "values": {"filled_shells": {"Co 3d": {"electrons_per_atom": 7.7, "centre_eV": -1.75, "lower_mark_eV": -3.8, "upper_mark_eV": -0.7}, "Pd 4d": {"electrons_per_atom": 8.7, "centre_eV": -3.77, "lower_mark_eV": -5.5, "upper_mark_eV": -1.9}, "Se 4p": {"electrons_per_atom": 4.3, "centre_eV": -3.44, "lower_mark_eV": -5.9, "upper_mark_eV": -0.8}}, "states_at_the_fermi_level_per_eV_per_atom": 0.27, "mean_states_per_eV_per_atom_in_ranges_from_the_fermi_level": {"−1.5 to 0 eV": 0.91, "−0.3 to 0 eV": 0.42, "0 to 0.3 eV": 0.27, "0 to 1.5 eV": 0.39}, "shares_at_the_fermi_level_percent": {"Se 4p": 65, "Co 3d": 21, "Pd 4d": 8, "the rest": 5}, "states_at_the_fermi_level_per_eV_per_atom_of_its_element": {"Co 3d": 0.34, "Pd 4d": 0.13, "Se 4p": 0.26}}, "structure": {"cell": {"a": 4.932, "b": 3.598, "c": 6.364, "beta": 93.55}, "sites": [["Co", "1a", 0, 0, 0], ["Pd", "1f", 0, 0.5, 0.5], ["Se", "2m", 0.2531, 0, 0.3264], ["Se", "2n", 0.2518, 0.5, 0.8643]], "relaxed_in": "r²SCAN+rVV10", "starting_structure": "a calculated one from the Alexandria database"}, "ground_state": {"method": "r²SCAN+rVV10", "program": "our DFT code", "energy_above_hull_meV_per_atom": 16, "magnetic_order": "none"}, "notes_on_the_results": {"notes": ["Within 1.5 eV of the Fermi level the density of states, per eV and atom and averaged over about 0.1 eV, is highest (1.41) at −1.20 eV. Within 1.5 eV of the Fermi level it is lowest (0.19) at +0.55 eV."]}, "run_times": {"this_property": ["Our DFT code, r²SCAN+rVV10 single point with density of states (6 atoms, 420 k-points, 2,772-point k-mesh for the density of states): 22 s on 16 vCPUs (AMD EPYC)."]}}